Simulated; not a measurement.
{"formula": "TlNbOCl4", "space_group": "Pbca", "property": "electric field gradients and quadrupole couplings", "method": {"name": "r²SCAN+rVV10", "program": "dft", "known_error": "In our tests on 74 crystals, 83 quadrupole couplings of various elements lay typically 10% from the measured ones, and within 25% four times in five, though small ones can be far off."}, "notes": ["The gradients are for atoms at rest. Vzz is the tensor's principal value of largest size. A coupling is the size of eQVzz/h, for the isotope's tabulated quadrupole moment Q (Stone, IAEA, INDC(NDS)-0833, 2021). A site's number counts its element's sites in the structure's order.", "Spin–orbit coupling is left out, which can move the gradients at and beside Tl. In our tests it moved some heavy elements' by next to nothing, and Bi's in Bi₂Se₃ by over half.", "We haven't compared a gradient at Tl with measurement, so the known error doesn't cover it.", "The remaining notes are on the crystal's structure and ground state.", "A real form can lie above another if it is made at high pressure or temperature. DFT can also misrank two forms, as r²SCAN puts rutile above anatase, and hcp Co above bcc.", "The gap of a halide in r²SCAN+rVV10 is typically 25 to 35% too narrow, by our tests."], "caution": "Some of these results are doubtful; see the notes after them.", "structure": {"cell": {"a": 7.825, "b": 14.909, "c": 12.409}, "sites": [["Tl", "8c", 0.009, 0.1558, 0.1003], ["Nb", "8c", 0.1847, 0.5897, 0.7568], ["O", "8c", 0.0909, 0.0901, 0.7653], ["Cl", "8c", 0.1289, 0.6446, 0.9339], ["Cl", "8c", 0.1386, 0.0608, 0.3173], ["Cl", "8c", 0.1526, 0.7401, 0.6872], ["Cl", "8c", 0.1848, 0.5352, 0.5749]], "relaxed_in": "r²SCAN+rVV10", "starting_structure": "a calculated one from the Materials Project"}, "values": {"sites": {"Tl": {"Vzz_1e21_V_per_m2": 5.06, "asymmetry": 0.91}, "Nb": {"Vzz_1e21_V_per_m2": -15.3, "asymmetry": 0.11, "isotope": "93Nb", "quadrupole_coupling_size_MHz": 119, "highest_NQR_line_MHz": 19.7}, "O": {"Vzz_1e21_V_per_m2": -1.89, "asymmetry": 0.34, "isotope": "17O", "quadrupole_coupling_size_MHz": 1.17, "highest_NQR_line_MHz": 0.344}, "Cl1": {"Vzz_1e21_V_per_m2": 7.41, "asymmetry": 0.52, "Vzz_axis": "towards a neighbouring Nb", "isotope": "35Cl", "quadrupole_coupling_size_MHz": 14.6, "highest_NQR_line_MHz": 7.65}, "Cl2": {"Vzz_1e21_V_per_m2": 8.14, "asymmetry": 0.44, "Vzz_axis": "towards a neighbouring Nb", "isotope": "35Cl", "quadrupole_coupling_size_MHz": 16.1, "highest_NQR_line_MHz": 8.3}, "Cl3": {"Vzz_1e21_V_per_m2": 8.26, "asymmetry": 0.42, "Vzz_axis": "towards a neighbouring Nb", "isotope": "35Cl", "quadrupole_coupling_size_MHz": 16.3, "highest_NQR_line_MHz": 8.39}, "Cl4": {"Vzz_1e21_V_per_m2": 7.9, "asymmetry": 0.79, "Vzz_axis": "towards a neighbouring Nb", "isotope": "35Cl", "quadrupole_coupling_size_MHz": 15.6, "highest_NQR_line_MHz": 8.58}}}, "ground_state": {"method": "r²SCAN+rVV10", "program": "dft", "energy_above_hull_meV_per_atom": 6, "magnetic_order": "none"}, "notes_on_the_results": {"notes": ["By Löwdin's projections, Cl2's p orbital along the axis of Vzz holds 1.70 electrons, and the two across it 1.83 each on average; Cl3's p orbital along the axis of Vzz holds 1.70 electrons, and the two across it 1.84 each on average; Cl4's p orbital along the axis of Vzz holds 1.70 electrons, and the two across it 1.83 each on average. These counts move charge from anions to cations, so they compare only between sites with like neighbours, and to about 0.03 electron. In our tests an imbalance of under 0.2 electron followed the gradient poorly.", "Where the asymmetry is near 1, Vzz's sign and axis say little.", "The remaining notes are on the crystal's structure and ground state.", "The crystal lies 6 meV per atom above another structure of this formula, one from our own calculations in space group C2."]}, "run_times": {"this_property": ["r²SCAN+rVV10 single point with electric field gradients (56 atoms, 45 k-points): 29 s on 16 vCPUs (AMD EPYC).", "r²SCAN+rVV10 single point (56 atoms, 45 k-points): 54 s on 16 vCPUs (AMD EPYC).", "Together these used 22 vCPU-minutes."]}}